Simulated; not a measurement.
{"formula": "Na3BO3", "space_group": "P2_1/c", "property": "Seebeck coefficient against doping and temperature", "of": {"carriers": "holes"}, "method": {"name": "Boltzmann equation at a constant relaxation time, on HSE06's bands with spin–orbit coupling, as our own script fitted them to its levels and r²SCAN's", "program": "The DFT code and BoltzTraP2 26.3.1", "known_error": "In our only tests with gaps over 1 eV in r²SCAN, on three oxides and TiCoSb, whose gaps reach 2.2 eV, it fell short of all 14 measured coefficients, typically by a third."}, "notes": ["BoltzTraP2 interpolated the bands from 120 k-points that symmetry leaves distinct, and misses further points near the edges by about 1 meV.", "Each mass is that of one parabolic band with as many holes and the same conductivity or Seebeck coefficient.", "The values without an axis are for grains of all orientations side by side. In so low a symmetry the axes are the conductivity's principal ones, which are found anew at each doping and temperature.", "While one sign of carrier conducts, the coefficient depends on how the relaxation time changes with energy, and not on its length. The second set of values has scattering in proportion to the density of states, which in doped crystals missed measurements by more, nearly always falling short, and sometimes had the wrong sign.", "Doping only moves the Fermi level in the static crystal's bands, which is crude at 10²¹ per cm³. Phonon drag and polarons are left out, and whether the crystal can be so doped or so heated isn't calculated.", "The remaining notes are on the crystal's structure and ground state.", "The gap in r²SCAN is typically 20 to 30% too narrow, by our tests."], "caution": "Some of these results are doubtful; see the notes after them.", "values": {"net_doping_per_cm3": [1e+18, 1e+19, 1e+20, 1e+21], "seebeck_coefficient_microvolt_per_K": {"300 K": [761, 562, 365, 173], "600 K": [832, 634, 435, 238], "900 K": [857, 658, 460, 260]}, "seebeck_coefficient_with_scattering_by_density_of_states_microvolt_per_K": {"300 K": [713, 515, 317, 128], "600 K": [805, 606, 408, 214], "900 K": [844, 646, 447, 250]}, "seebeck_coefficient_by_axis_microvolt_per_K": {"best conducting": {"300 K": [752, 553, 356, 165], "600 K": [831, 633, 435, 239], "900 K": [860, 662, 463, 265]}, "second": {"300 K": [791, 592, 394, 198], "600 K": [843, 645, 446, 246], "900 K": [858, 660, 461, 260]}, "third": {"300 K": [770, 571, 373, 180], "600 K": [820, 621, 423, 223], "900 K": [837, 639, 440, 240]}}, "conductivity_over_relaxation_time_1e18_per_ohm_m_s": {"300 K": [0.0026, 0.026, 0.26, 2.3], "600 K": [0.0015, 0.015, 0.15, 1.4], "900 K": [0.0011, 0.011, 0.1, 1.0]}, "conductivity_over_relaxation_time_by_axis_1e18_per_ohm_m_s": {"best conducting": {"300 K": [0.0054, 0.054, 0.53, 4.5], "600 K": [0.0029, 0.029, 0.29, 2.7], "900 K": [0.0021, 0.021, 0.21, 2.0]}, "second": {"300 K": [0.0013, 0.013, 0.13, 1.2], "600 K": [0.00087, 0.0087, 0.087, 0.82], "900 K": [0.00064, 0.0064, 0.063, 0.6]}, "third": {"300 K": [0.0012, 0.012, 0.12, 1.0], "600 K": [0.00065, 0.0065, 0.065, 0.6], "900 K": [0.00043, 0.0043, 0.043, 0.4]}}, "fermi_level_below_the_valence_band_top_eV": {"300 K": [-0.18, -0.12, -0.06, 0.01], "600 K": [-0.41, -0.3, -0.18, -0.05], "900 K": [-0.66, -0.49, -0.31, -0.12]}, "conductivity_mass_in_electron_masses": {"300 K": [11, 11, 11, 13], "600 K": [19, 19, 19, 21], "900 K": [27, 27, 27, 28]}, "seebeck_mass_in_electron_masses": {"300 K": [7.9, 7.9, 7.9, 7.6], "600 K": [6.9, 6.9, 6.9, 6.6], "900 K": [5.5, 5.5, 5.5, 5.3]}, "highest_power_factor_over_relaxation_time_1e10_W_per_m_K2_s": {"300 K": 6.8, "600 K": 7.7, "900 K": 6.8}, "doping_at_that_power_factor_per_cm3": {"300 K": 9e+20, "600 K": 1e+21, "900 K": 1e+21}, "seebeck_coefficient_at_that_power_factor_microvolt_per_K": {"300 K": 185, "600 K": 238, "900 K": 260}, "gap_of_these_bands_eV": 4.83}, "structure": {"cell": {"a": 5.661, "b": 7.408, "c": 9.535, "beta": 123.45}, "sites": [["Na", "4e", 0.0471, 0.1503, 0.4292], ["Na", "4e", 0.2073, 0.5266, 0.4543], ["Na", "4e", 0.4019, 0.2197, 0.2763], ["B", "4e", 0.2795, 0.6608, 0.8461], ["O", "4e", 0.0589, 0.6484, 0.8702], ["O", "4e", 0.2521, 0.5828, 0.7058], ["O", "4e", 0.4853, 0.2331, 0.0473]], "relaxed_in": "r²SCAN", "starting_structure": "a measured one from the Crystallography Open Database"}, "ground_state": {"method": "r²SCAN", "program": "dft", "energy_above_hull_meV_per_atom": 0, "magnetic_order": "none"}, "notes_on_the_results": {"notes": ["The holes are so heavy that they may hop rather than move in bands, which the calculation assumes.", "The bands are r²SCAN's, corrected by a fit to HSE06's own levels at 36 k-points. Near the edges the fit misses a point that is left out of it by about 1 meV, on average.", "The bands have a gap of 4.83 eV, against a gap of 3.73 eV in r²SCAN with spin–orbit coupling.", "Within 0.3 eV of their top, the valence bands have maxima at the zone-boundary point k = (0.5, 0, 0) (one valley), at the zone-boundary point k = (0.5, 0.5, 0) (one valley, 0.04 eV lower), at the zone-boundary point k = (0.5, 0, −0.5) (one valley, 0.10 eV lower) and at the zone-boundary point k = (0.5, 0.5, −0.5) (one valley, 0.12 eV lower). Here k is in the reciprocal axes of the conventional cell. Valleys with a barrier of under 15 meV between them count as one.", "The highest power factor is sought among the dopings of 10¹⁷ to 10²¹ per cm³ that give the coefficient the carriers' own sign, and leave the Fermi level within 0.5 eV of the gap. At 600 and 900 K it is still rising at one of those limits."]}, "run_times": {"this_property": ["r²SCAN+SOC single point with band energies, 4 runs (28 atoms, 36 k-points): from 10 s (bands at 6 k-points) to 50 s (bands at 40 k-points) on 16 vCPUs, summing to 2.0 min.", "Gaussian-process model of a hybrid's correction to the bands, 3 runs: 1 to 2 s each on 4 vCPUs (AMD EPYC), summing to 5 s.", "HSE06+SOC single point with band energies, 3 runs (28 atoms, 12 k-points, light settings): from 76 s (bands at 12 k-points) to 1.8 min (bands at 9 k-points) on 32 vCPUs, summing to 4.7 min.", "BoltzTraP2, band interpolation and Boltzmann transport (28 atoms, 14 bands, 120 irreducible k-points): 6 s on 4 vCPUs (AMD EPYC).", "BoltzTraP2, band interpolation and search for valleys (28 atoms, 14 bands, 120 irreducible k-points): 3 s on 4 vCPUs (AMD EPYC).", "Together these used 3.0 vCPU-hours."]}}